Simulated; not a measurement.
{"series": "CH3CH2OH* → CH3CHOH* + H* on Mo(110)", "what_changes": "the layer that covers the face", "about": "These values are gathered from the members' own records, and the series may have further members that aren't given here. A pair of members is compared in the methods that have both. The methods disagree on it if two put it in opposite orders, each by more than any stated margin, and it's otherwise too close to tell if one is within that margin. Signs are counted likewise. A percentage is null where the mean size is within the margin. Agreement between methods doesn't show that they're right.", "quantities": [{"quantity": "the top above the free molecule, in eV", "methods_and_checks": ["Plane-wave PAW DFT. rev-vdW-DF2 made the structures and vibrations, from starts that learned potentials proposed, and r²SCAN+rVV10, optB88-vdW and RPBE are single points on those structures. optB88-vdW is close kin to rev-vdW-DF2, so their agreement shows little. RPBE has no dispersion, so it binds large fragments too weakly, to the slab and to each other. A star marks what is adsorbed. Energies are electronic, with no zero-point energy unless they say so. PET-MAD ran with D3 dispersion. A covered cell keeps its whole layer, and no barrier to getting through that is counted. Against 15 barriers of small molecules on Ru, Rh, Ir and NiAl, derived from measurements (three are those of functionals that match molecular beams, one of them RPBE), the mean absolute error was 0.41 eV (46% of the mean size) in rev-vdW-DF2, 0.50 (55%) in r²SCAN+rVV10, 0.35 (39%) in optB88-vdW and 0.16 (18%) in RPBE. On average rev-vdW-DF2 put the 7 from the gas 0.56 eV (77%) too low, the 5 splittings on the surface 0.29 eV (31%) too low and the 3 recombinations 0.28 eV (22%) too high. In rev-vdW-DF2, 29 differences between them of over 0.2 eV (0.87 on average) were 58% off, and 86% had the right sign. So rev-vdW-DF2 missed our pass mark (0.2 eV and 25%, with differences under 50% off and 85% right in sign). RPBE met it. Trends between faces are barely tested. No measured case had a halogen, a precursor or a large ligand, or was on Mo or a silicide. That check is of clean faces. Among spectators only two values were checked, water's binding among O on Ru and CO's barrier to burning among O on Rh (with 0.44 of a layer, against the measured 0.5), and the mean absolute error was 0.18 eV (20% of the mean size) in rev-vdW-DF2, 0.33 (37%) in r²SCAN+rVV10, 0.18 (21%) in optB88-vdW and 0.27 (30%) in RPBE. These are too few for a pass."], "members": [{"member": "none", "rev-vdW-DF2": -0.27, "r²SCAN+rVV10": -0.38, "optB88-vdW": -0.22, "RPBE": 0.65}, {"member": "PhMe*, 2 in the cell, or 1.1 a nm² (PhMe is toluene, C7H8)", "note": "Its own record lists doubts.", "rev-vdW-DF2": -0.16, "r²SCAN+rVV10": -0.25, "optB88-vdW": -0.14, "RPBE": 0.75}, {"member": "C6H6*, 3 in the cell, or 1.7 a nm² (C6H6 is benzene, C6H6)", "note": "Its own record lists doubts.", "rev-vdW-DF2": -0.14, "r²SCAN+rVV10": -0.23, "optB88-vdW": -0.12, "RPBE": 1.11}, {"member": "PhEt*, 3 in the cell, or 1.7 a nm² (PhEt is ethylbenzene, C8H10)", "note": "Its own record lists doubts.", "rev-vdW-DF2": -0.06, "r²SCAN+rVV10": -0.17, "optB88-vdW": -0.05, "RPBE": 1.26}, {"member": "CH2CHCHCH2*, 2 in the cell, or 1.8 a nm²", "note": "Its own record lists doubts. ", "rev-vdW-DF2": -0.17, "r²SCAN+rVV10": -0.27, "optB88-vdW": -0.14, "RPBE": 0.86}, {"member": "(Cp)*, 4 in the cell, or 2.3 a nm² (Cp is cyclopentadienyl, C5H5)", "note": "Its own record lists doubts.", "rev-vdW-DF2": 0.02, "r²SCAN+rVV10": -0.08, "optB88-vdW": 0.06, "RPBE": 1.35}, {"member": "(EtCp)*, 4 in the cell, or 2.3 a nm² (EtCp is ethylcyclopentadienyl, C7H9)", "rev-vdW-DF2": 0.4, "r²SCAN+rVV10": 0.25, "optB88-vdW": 0.41, "RPBE": 1.96}, {"member": "acac*, 4 in the cell, or 2.3 a nm² (acac is acetylacetonate, C5H7O2)", "note": "Its own record lists doubts. ", "rev-vdW-DF2": 0.14, "r²SCAN+rVV10": -0.08, "optB88-vdW": 0.24, "RPBE": 1.48}, {"member": "CH2CHCH2*, 3 in the cell, or 2.7 a nm²", "note": "Its own record lists doubts.", "rev-vdW-DF2": 0.0, "r²SCAN+rVV10": -0.1, "optB88-vdW": 0.0, "RPBE": 1.06}, {"member": "(CH3)3CN*, 5 in the cell, or 2.9 a nm²", "note": "Its own record lists doubts.", "rev-vdW-DF2": 0.11, "r²SCAN+rVV10": -0.01, "optB88-vdW": 0.11, "RPBE": 1.63}, {"member": "PF3*, 4 in the cell, or 3.6 a nm²", "note": "Its own record lists doubts.", "rev-vdW-DF2": -0.51, "r²SCAN+rVV10": -0.56, "optB88-vdW": -0.53, "RPBE": 0.58}, {"member": "N(CH3)2*, 5 in the cell, or 4.5 a nm²", "note": "Its own record lists doubts. ", "rev-vdW-DF2": 0.46, "r²SCAN+rVV10": 0.39, "optB88-vdW": 0.42, "RPBE": 1.78}, {"member": "Br*, 6 in the cell, or 5.3 a nm²", "note": "Its own record lists doubts. ", "rev-vdW-DF2": 0.15, "r²SCAN+rVV10": 0.07, "optB88-vdW": 0.14, "RPBE": 1.33}, {"member": "I*, 6 in the cell, or 5.3 a nm²", "note": "Its own record lists doubts.", "rev-vdW-DF2": 0.31, "r²SCAN+rVV10": 0.18, "optB88-vdW": 0.43, "RPBE": 1.57}, {"member": "Cl*, 10 in the cell, or 8.9 a nm²", "note": "On the lowest proposed path DFT couldn't converge this step's saddle, so the barrier is only an estimate, which may be too high or too low. Its own record lists doubts. ", "rev-vdW-DF2": 1.14, "r²SCAN+rVV10": 1.19, "optB88-vdW": 1.1, "RPBE": 2.24}, {"member": "CO*, 12 in the cell, or 10.7 a nm²", "note": "Its own record lists doubts.", "rev-vdW-DF2": 0.66, "r²SCAN+rVV10": 0.33, "optB88-vdW": 0.88, "RPBE": 2.8}, {"member": "F*, 12 in the cell, or 10.7 a nm²", "note": "Its own record lists doubts. ", "rev-vdW-DF2": -0.02, "r²SCAN+rVV10": -0.15, "optB88-vdW": -0.01}, {"member": "O*, 12 in the cell, or 10.7 a nm²", "note": "Its own record lists doubts. ", "rev-vdW-DF2": 0.04, "r²SCAN+rVV10": -0.07, "optB88-vdW": 0.06, "RPBE": 1.37}]}]}